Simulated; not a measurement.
{"conductor": "Cu (fcc)", "boundary": "Σ5 (310)[001] symmetric tilt boundary", "disorientation_deg": 36.9, "guest": "Ag", "series": ["The resistance that guests add to the Σ5 (310)[001] symmetric tilt boundary of Cu (fcc)", "The resistance that Ag adds to conductors' grain boundaries"], "method": "Landauer transmission at zero bias between two semi-infinite perfect crystals, from plane-wave PAW DFT in our DFT code, in r²SCAN, PBEsol and LAK (the meta-GGA of Lebeda, Aschebrock and Kümmel), all on one structure. The junction's potential comes from a slab of 84 atoms, with about 15 Å or more of each crystal, k-points that span 38 Å or more, a Gaussian smearing of 0.1 eV and no search for lower electronic states. The program then solved that slab again with Fermi–Dirac occupations at 300 K, on k-points that it chose for an error of 1% in the resistance (176 inequivalent ones in r²SCAN, where the table of runs counts the first run's). Each crystal's potential comes from a bulk run of its own. The plane waves fade out smoothly around 450 eV in r²SCAN, 360 eV in PBEsol and 570 eV in LAK. The conductance per area, G, is averaged over the electrons' energies at 300 K, with the atoms at rest, and is summed over 1,772 inequivalent k-points in r²SCAN, which the program refined. With G₁ and G₂ the perfect crystals' ballistic conductances, the specific resistance is 1/G − (1/G₁ + 1/G₂)/2, a formula that takes the arriving electrons' directions to be randomised. 1 fΩ m² is 10⁻¹⁵ Ω m². Those sizes and methods are of the cell with 4.95 guests per nm². The clean boundary has the same cutoffs, in its own repeat.", "structure_found_by": "The clean boundary is flat, ordered and at 0 K. 1,189 trials on interatomic potentials, ranked by the learned potential PET-MAD, proposed its forms. r²SCAN relaxed the best in a periodic bicrystal, whose boundaries are about 12 Å apart, and this is the lowest that ended soundly, or the simplest that ties with it. It was then set between two perfect crystals at r²SCAN's lattice, which were held at the offset of that bicrystal's grains, and r²SCAN relaxed the 17 Å between them again, in a slab with about 7 Å or more of each. At 1.24 guests per nm², a learned potential proposed the guest's sites, r²SCAN relaxed 6 of them, and the lowest sound one was taken. Each denser cell starts from that site in a smaller repeat, with no new search, so it needn't be the lowest form at its coverage, and whether it would form wasn't calculated. Every cell was relaxed as a bicrystal with guests at one of its two boundaries, whose grains could part and slide, and then between perfect crystals as the clean one was. The guests are an ordered array, and not a random one. The dilute guest had no moment over 0.1 μB, so no cell has spin.", "tests": "On 15 ordered grain boundaries in 11 conductors, 25 Å of each crystal in the slab changed the resistance by at most 0.5%. Relaxing a region about 10 Å thicker around each of those boundaries changed its resistance by at most 2%. As a second code, SIESTA with TBtrans repeated 200 of our smaller ordered boundaries in PBEsol, on the same structures and by the same formula. Of those, 95 had a guest, and 183 were drawn at random. It gave no result on 2 more. Our DFT code's whole resistance differed from SIESTA's by a median 1.3%, and by at most 20%. In seven null tests, in which the guest was the host's own atom in a shaken supercell, the resistance came within 1.5% of the clean boundary's, and our margin for a real change is twice that. Without the refined run, what the guests add in the main method moved by a median 0.2% of the clean boundary's resistance, and by at most 3%, in 51 cells of 19 cases. A null test at copper's coherent twin was then 3.6% off, so without that run the margin is 7% at a boundary that reflects under a tenth.", "lab_check": "We found no usable measurement of what a known amount of an impurity adds to a boundary's resistance. On elemental metals' clean boundaries this method missed its lab check, as in earlier studies, since real polycrystals resisted up to several times as much.", "the_dilute_site": {"about": "In r²SCAN, PBEsol and RPBE, on r²SCAN's structures, scaled to each method's lattice, at a fixed length and at 0 K. A negative energy favours the boundary over the guest's lowest site in the bulk. In 20 tests, twice the area moved such an energy by about 0.04 eV on average (3 to 6% of the mean size), and by 0.2 eV at most. The lab check above isn't of these energies.", "sort": "in place of Cu", "distance_from_the_boundary's_plane_A": 0.0, "segregation_energy_eV": {"r²SCAN": -0.79, "PBEsol": -0.77, "RPBE": -0.66}}, "by_coverage": [{"guests_per_nm2": 1.24, "guests'_spacing_along_their_rows_and_between_those_A": [9.1, 8.8], "results": {"r²SCAN": {"specific_resistance_fOhm_m2": 0.159, "conductance_per_fOhm_m2": 0.9686, "perfect_crystal's_ballistic_conductance_per_fOhm_m2": 1.14, "percent_of_channels_reflected": 15.4, "program's_estimate_of_the_k_sum's_error_in_the_conductance_percent": 0.6}, "PBEsol": {"specific_resistance_fOhm_m2": 0.157, "conductance_per_fOhm_m2": 0.9723, "perfect_crystal's_ballistic_conductance_per_fOhm_m2": 1.15, "percent_of_channels_reflected": 15.2, "program's_estimate_of_the_k_sum's_error_in_the_conductance_percent": 0.6}, "LAK": {"specific_resistance_fOhm_m2": 0.164, "conductance_per_fOhm_m2": 0.9615, "perfect_crystal's_ballistic_conductance_per_fOhm_m2": 1.14, "percent_of_channels_reflected": 15.8, "program's_estimate_of_the_k_sum's_error_in_the_conductance_percent": 0.5}}, "clean_boundary's_specific_resistance_fOhm_m2": {"r²SCAN": 0.153, "PBEsol": 0.152, "LAK": 0.157}, "added_resistance_fOhm_m2": {"r²SCAN": 0.005, "PBEsol": 0.005, "LAK": 0.007}, "added_as_percent_of_the_clean": {"r²SCAN": 4, "PBEsol": 3, "LAK": 4}, "agreement": "All 3 methods with a value have it raise the resistance, by 3% to 4%.", "in_r²SCAN": {"guest's_neighbours_within_1.25_times_its_shortest_bonds_A": {"Cu": [2.66, 2.66, 2.69, 2.69, 2.69, 2.69, 2.85, 2.85, 2.85, 2.85, 2.88, 2.88, 2.88, 2.88]}, "widening_over_the_clean_boundary_A": 0.03, "grains'_slide_from_the_start_A": 0.0, "largest_change_in_a_distance_under_3.5_A_from_the_start_A": 0.02, "guest's_Bader_charge_e": -0.03}}, {"guests_per_nm2": 2.47, "guests'_spacing_along_their_rows_and_between_those_A": [6.7, 6.1], "results": {"r²SCAN": {"specific_resistance_fOhm_m2": 0.169, "conductance_per_fOhm_m2": 0.9589, "perfect_crystal's_ballistic_conductance_per_fOhm_m2": 1.14, "percent_of_channels_reflected": 16.2, "program's_estimate_of_the_k_sum's_error_in_the_conductance_percent": 0.4}, "PBEsol": {"specific_resistance_fOhm_m2": 0.167, "conductance_per_fOhm_m2": 0.963, "perfect_crystal's_ballistic_conductance_per_fOhm_m2": 1.15, "percent_of_channels_reflected": 16.1, "program's_estimate_of_the_k_sum's_error_in_the_conductance_percent": 0.3}, "LAK": {"specific_resistance_fOhm_m2": 0.175, "conductance_per_fOhm_m2": 0.9508, "perfect_crystal's_ballistic_conductance_per_fOhm_m2": 1.14, "percent_of_channels_reflected": 16.7, "program's_estimate_of_the_k_sum's_error_in_the_conductance_percent": 0.4}}, "clean_boundary's_specific_resistance_fOhm_m2": {"r²SCAN": 0.153, "PBEsol": 0.152, "LAK": 0.157}, "added_resistance_fOhm_m2": {"r²SCAN": 0.016, "PBEsol": 0.015, "LAK": 0.018}, "added_as_percent_of_the_clean": {"r²SCAN": 10, "PBEsol": 10, "LAK": 11}, "agreement": "All 3 methods with a value have it raise the resistance, by 10% to 11%.", "in_r²SCAN": {"guest's_neighbours_within_1.25_times_its_shortest_bonds_A": {"Cu": [2.66, 2.66, 2.68, 2.69, 2.69, 2.69, 2.86, 2.86, 2.87, 2.87, 2.89, 2.89, 2.89, 2.89]}, "widening_over_the_clean_boundary_A": 0.07, "grains'_slide_from_the_start_A": 0.0, "largest_change_in_a_distance_under_3.5_A_from_the_start_A": 0.15, "guest's_Bader_charge_e": -0.02}}, {"guests_per_nm2": 4.95, "guests'_spacing_along_their_rows_and_between_those_A": [3.6, 5.6], "results": {"r²SCAN": {"specific_resistance_fOhm_m2": 0.189, "conductance_per_fOhm_m2": 0.9412, "perfect_crystal's_ballistic_conductance_per_fOhm_m2": 1.15, "percent_of_channels_reflected": 17.8, "program's_estimate_of_the_k_sum's_error_in_the_conductance_percent": 0.2}, "PBEsol": {"specific_resistance_fOhm_m2": 0.186, "conductance_per_fOhm_m2": 0.9462, "perfect_crystal's_ballistic_conductance_per_fOhm_m2": 1.15, "percent_of_channels_reflected": 17.6, "program's_estimate_of_the_k_sum's_error_in_the_conductance_percent": 0.2}, "LAK": {"specific_resistance_fOhm_m2": 0.198, "conductance_per_fOhm_m2": 0.9313, "perfect_crystal's_ballistic_conductance_per_fOhm_m2": 1.14, "percent_of_channels_reflected": 18.4, "program's_estimate_of_the_k_sum's_error_in_the_conductance_percent": 0.3}}, "clean_boundary's_specific_resistance_fOhm_m2": {"r²SCAN": 0.153, "PBEsol": 0.152, "LAK": 0.157}, "added_resistance_fOhm_m2": {"r²SCAN": 0.036, "PBEsol": 0.034, "LAK": 0.041}, "added_as_percent_of_the_clean": {"r²SCAN": 23, "PBEsol": 22, "LAK": 26}, "agreement": "All 3 methods with a value have it raise the resistance, by 22% to 26%.", "in_r²SCAN": {"guest's_neighbours_within_1.25_times_its_shortest_bonds_A": {"Cu": [2.64, 2.64, 2.68, 2.68, 2.68, 2.68, 2.88, 2.88, 2.88, 2.88, 2.88, 2.88, 2.94, 2.94]}, "widening_over_the_clean_boundary_A": 0.15, "grains'_slide_from_the_start_A": 0.0, "largest_change_in_a_distance_under_3.5_A_from_the_start_A": 0.09, "guest's_Bader_charge_e": -0.03}}], "the_boundary": {"about": "In r²SCAN, for the clean boundary in the periodic bicrystal. A bond joins atoms within 3.05 Å. An atom is disturbed if its neighbours lie, as a root mean square, over a tenth of the shortest bond from their places in either grain.", "lattice_constants_A": [3.576, 3.576, 3.576], "energy_J_m2": 0.972, "excess_volume_A3_per_A2": 0.33, "repeat's_area_A2": 20.2, "the_boundary's_plane_is": "a mirror", "disturbed_atoms_per_nm2": 29.7, "net_bonds_missing_per_nm2": 14.8, "shortest_distances_A": {"bicrystal": {"Cu–Cu": 2.29}, "bulk": {"Cu–Cu": 2.53}}}, "structure_at_4.95_guests_per_nm2": {"guest's_place_among_the_atoms_between_counted_from_0": 15, "repeat_in_the_plane_A": [[3.5757, 0.0, 0.0], [0.0, 5.6536, 0.0]], "lower_crystal": {"fills_the_heights_below_A": 2.959, "vectors_A": [[-3.5757, 0.0, 0.0], [0.0, -5.6536, 0.0], [1.7878, -1.6961, 0.5654]], "atoms_A": [["Cu", 2.683, 4.81, 6.069]]}, "atoms_between_A": [["Cu", 0.895, 1.985, 3.239], ["Cu", 2.683, 0.288, 3.799], ["Cu", 0.895, 4.243, 4.368], ["Cu", 2.683, 2.546, 4.935], ["Cu", 0.895, 0.851, 5.495], ["Cu", 2.683, 4.814, 6.051], ["Cu", 0.895, 3.111, 6.621], ["Cu", 2.683, 1.411, 7.197], ["Cu", 0.895, 5.375, 7.757], ["Cu", 2.683, 3.695, 8.291], ["Cu", 0.895, 1.957, 8.877], ["Cu", 2.683, 0.282, 9.489], ["Cu", 0.895, 4.243, 10.013], ["Cu", 2.683, 2.56, 10.448], ["Cu", 2.683, 4.682, 11.643], ["Ag", 0.895, 0.968, 11.643], ["Cu", 2.683, 2.56, 12.838], ["Cu", 0.895, 4.243, 13.273], ["Cu", 2.683, 0.282, 13.797], ["Cu", 0.895, 1.957, 14.408], ["Cu", 2.683, 3.694, 14.995], ["Cu", 0.895, 5.375, 15.529], ["Cu", 2.683, 1.411, 16.089], ["Cu", 0.895, 3.111, 16.665], ["Cu", 2.683, 4.814, 17.234], ["Cu", 0.895, 0.851, 17.791], ["Cu", 2.683, 2.546, 18.351], ["Cu", 0.895, 4.243, 18.917], ["Cu", 2.683, 0.288, 19.487], ["Cu", 0.895, 1.985, 20.047]], "upper_crystal": {"fills_the_heights_above_A": 20.326, "vectors_A": [[3.5757, 0.0, 0.0], [0.0, 5.6536, 0.0], [-1.7878, 1.6961, 0.5654]], "atoms_A": [["Cu", 0.895, 0.853, 17.782]]}}, "run_times": ["r²SCAN relaxation between two leads, in our DFT code, 4 runs (54 to 216 atoms): 11 to 28 s each on one H200.", "r²SCAN relaxation of a bicrystal and its third vector, in our DFT code, 4 runs (80 to 160 atoms): 12 to 14 s each on one H200.", "r²SCAN transmission in our DFT code, 4 runs (84 to 336 atoms): 91 to 5,338 s each on one H200.", "PBEsol transmission in our DFT code, 4 runs (84 to 336 atoms): 87 to 4,646 s each on one H200.", "LAK transmission in our DFT code, 4 runs (84 to 336 atoms): 112 to 4,172 s each on one H200.", "r²SCAN relaxation of a bicrystal and its third vector, in our DFT code, 2 runs (40 atoms): 17 to 48 s each on 16 vCPUs (AMD EPYC)."]}